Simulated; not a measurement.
{"formula": "K4IrO6", "space_group": "R-3c", "property": "orbital make-up of the electronic states", "method": {"name": "r²SCAN, with Löwdin's projections of the states", "program": "our DFT code", "known_error": "In our tests on 61 crystals, our DFT code and VASP agreed within 0.05 eV on a centre and 1 point on a share nine times in ten, but another choice of orbitals often changes a share by 10 to 60% of itself, and typically moves a centre by 0.1 eV, or by 0.3 for an early metal's d and 0.7 for a metal's p."}, "notes": ["Our DFT code projects the states on free atoms' orbitals, made orthogonal by Löwdin's method, and our own script averages over energy, so counts and shares are approximate.", "A shell's centre is the mean energy of the middle 80% of its filled states, over all its element's atoms, and its marks are the means around their 10% and 90% points. Its count includes its share of the bonds, so a formally empty shell has one too.", "What a shell has below the lowest energy that is counted, as in the 2s bands of N, O and F, is left out, so its count can be short.", "Energies are from the valence-band top, and states are counted down to −12 eV, or −17 for K 3p. A shell may have gaps between its marks, so its centre is a mean and needn't be a level. Weight in a distant band can pull a mark far out, and the centre too.", "The shares of the highest filled and the lowest empty state are means over any states that are degenerate with them. Those within 0.3 eV can differ, since a flatter band nearby can outweigh that state.", "The rest of the states lies in shells that aren't named, such as most elements' outer s, or in no orbital, as between the atoms. Most metals' empty p shells aren't projected on, so their neighbours' counts and shares take in part of that weight.", "These states are calculated without spin–orbit coupling, which would split Ir 5d, and could mix or swap the make-up of the band edges.", "The remaining notes are on the crystal's structure and ground state.", "The magnetic orders were compared without spin–orbit coupling, which is strong on Ir, and can change which is lowest.", "r²SCAN can choose the wrong magnetic order, or give one to a crystal that really has none."], "caution": "The crystal's structure or ground state is in some doubt; see the notes after the results.", "structure": {"cell": {"a": 10.045, "c": 12.792}, "sites": [["K", "6a", 0, 0, 0.25], ["K", "18e", 0.3564, 0, 0.25], ["Ir", "6b", 0, 0, 0], ["O", "36f", 0.0175, 0.1607, 0.4147]], "relaxed_in": "r²SCAN", "starting_structure": "a calculated one from the Alexandria database"}, "values": {"filled_shells": {"K 3p": {"electrons_per_atom": 5.9, "centre_eV": -12.64, "lower_mark_eV": -12.9, "upper_mark_eV": -12.5}, "Ir 5d": {"electrons_per_atom": 5.7, "centre_eV": -6.3, "lower_mark_eV": -6.6, "upper_mark_eV": -3.8}, "O 2p": {"electrons_per_atom": 4.9, "centre_eV": -2.49, "lower_mark_eV": -6.0, "upper_mark_eV": -1.0}}, "shares_within_0.3_eV_of_the_valence_band_top_percent": {"O 2p": 62, "Ir 5d": 33, "the rest": 5}, "shares_within_0.3_eV_of_the_conduction_band_bottom_percent": {"O 2p": 61, "Ir 5d": 34, "the rest": 5}, "shares_of_the_highest_filled_state_percent": {"O 2p": 65, "Ir 5d": 32, "the rest": 4}, "shares_of_the_lowest_empty_state_percent": {"O 2p": 58, "Ir 5d": 34, "the rest": 8}, "other_spins_edge_below_the_valence_band_top_eV": 0.51, "other_spins_edge_above_the_conduction_band_bottom_eV": 0.11, "top_and_bottom_have_opposite_spins": false}, "ground_state": {"method": "r²SCAN", "program": "our DFT code", "energy_above_hull_meV_per_atom": 20, "magnetic_order": "ferromagnetic", "kind_of_order_is_decided_in_this_method": false}, "notes_on_the_results": {"notes": ["The highest energy at which K 3p holds most of the states is −12.34 eV, and the next band begins 5.55 eV above that.", "The remaining notes are on the crystal's structure and ground state.", "The magnetic order is undecided, since the lowest states are too close to rank with confidence.", "A distortion to a lower symmetry strains the crystal by up to 0.4% and shifts atoms by up to 0.07 Å, which is averaged out in the structure that is given.", "Without a U, the gap in r²SCAN of a compound with moments on an open d shell can be several times too narrow."]}, "run_times": {"this_property": ["Our DFT code, r²SCAN single point with density of states (22 atoms, 5×5×5 k-mesh, 8×8×8 k-mesh for the density of states, spin-polarised): 1.7 min on 16 vCPUs (AMD EPYC)."]}}